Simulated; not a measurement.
{"formula": "Li3Fe3O8", "space_group": "C2/m", "property": "effective masses", "method": {"name": "r²SCAN+U without spin–orbit coupling or phonons, as the bare bands' conductivity masses, averaged over each edge's carriers at 300 K", "program": "The DFT code and BoltzTraP2 26.3.1", "known_error": "We have no test on magnets, whose masses depend strongly on the functional and the U."}, "notes": ["A carrier's mass is the harmonic mean over directions.", "The distance to the next band is the least at one k-point, among the states within 0.1 eV of the edge.", "A density-of-states mass is that of one band with both spins which would hold as many carriers.", "The moments are held in their order, which a real crystal may have lost at 300 K. Another order, even of nearly the same energy, can halve or double a heavy mass.", "These masses can depend strongly on the U, and with the same U two codes differed by a quarter in one of our tests. Real carriers in such a crystal may hop as small polarons, which are left out.", "Coordinates of k are in the reciprocal axes of the conventional cell.", "The remaining notes are on the crystal's structure and ground state.", "In our tests on oxides, the gap in r²SCAN with a U missed measured ones by 0.5 eV on average, and was about as often too wide as too narrow.", "r²SCAN+U can choose the wrong magnetic order, or give one to a crystal that really has none."], "caution": "Some of these results are doubtful; see the notes after them.", "values": {"electron_mass_mₑ": 1.1, "electron_masses_by_direction_mₑ": {"at 12° from a": 0.9, "along b": 1.1, "at 12° from the normal to the ab plane": 1.2}, "electron_density_of_states_mass_mₑ": 1.1, "effective_density_of_conduction_states_at_300_K_per_cm3": 2.9e+19, "conduction_bottom_at": "zone-boundary point k = (1, 0, 0)", "distance_to_the_next_conduction_band_of_its_spin_eV": 0.14, "distance_to_the_conduction_bottom_of_the_other_spin_eV": 0.54, "hole_mass_mₑ": 1.9, "hole_masses_by_direction_mₑ": {"along b": 1.2, "at 13° from a": 1.9, "at 13° from the normal to the ab plane": 5.5}, "hole_density_of_states_mass_mₑ": 1.4, "effective_density_of_valence_states_at_300_K_per_cm3": 4.1e+19, "valence_top_at": "Γ", "distance_to_the_next_valence_band_of_its_spin_eV": 0.2, "distance_to_the_valence_top_of_the_other_spin_eV": 0.57}, "structure": {"cell": {"a": 9.898, "b": 5.849, "c": 5.854, "beta": 126.13}, "sites": [["Li", "2a", 0, 0, 0], ["Li", "4i", 0.3776, 0, 0.1548], ["Fe", "2c", 0, 0, 0.5], ["Fe", "4f", 0.25, 0.25, 0.5], ["O", "4i", 0.2324, 0, 0.7386], ["O", "4i", 0.25, 0, 0.3039], ["O", "8j", 0.017, 0.2225, 0.2895]], "relaxed_in": "r²SCAN+U (U = 2.5 eV on Fe)", "starting_structure": "a calculated one from the Materials Project"}, "ground_state": {"method": "r²SCAN+U", "program": "dft", "energy_above_hull_meV_per_atom": 101, "magnetic_order": "ferromagnetic", "kind_of_order_is_decided_in_this_method": false}, "notes_on_the_results": {"notes": ["HSE06 puts the conduction bottom at zone-boundary point k = (0.5, 0.5, −0.5), so the electrons' masses may differ from these.", "The gap of these bands, 0.38 eV, is well under HSE06's, 1.51, but HSE06 can overstate the gaps of such compounds, so either may be the nearer.", "The real crystal may be a metal, without these band edges.", "The remaining notes are on the crystal's structure and ground state.", "The magnetic order is undecided, since the lowest states are too close to rank with confidence.", "The gap depends on the order: in r²SCAN+U and on the same k-points, another state, with opposed spins and no net moment, has a gap that is 0.35 eV wider."]}, "run_times": {"this_property": ["r²SCAN+U single point with band energies, 5 runs (14 atoms, 384 k-points, spin-polarised): from 13 s (bands at 264 k-points) to 16 s (bands at 100 k-points) on 16 vCPUs (AMD EPYC), summing to 72 s.", "BoltzTraP2, band interpolation and Boltzmann transport (14 atoms, 4 bands, 607 irreducible k-points): 8 s on 4 vCPUs (Intel Xeon).", "Together these used 20 vCPU-minutes."]}}